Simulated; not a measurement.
{"formula": "CaNb2N4", "space_group": "Cmcm", "property": "relaxed structure and formation energy", "method": {"name": "r²SCAN", "program": "dft", "known_error": "On compounds other than oxides and halides in our tests, it missed measured formation enthalpies by 0.06 eV per atom and volumes by 1.6% on average. Its competing phases and elements may have used any of our builds. Put on one zero, their energies agreed within 0.13 meV per atom in nine of ten, but about one magnetic run in fifty ended in another state."}, "notes": ["A learned potential took the relaxation's first steps, and DFT finished it. No distortion of lower symmetry was looked for, except any that an order of spins or orbitals brings, so the crystal may be unstable against one.", "The hull is built from a list of measured and predicted phases of these elements, in the same method. Most of those were relaxed by a learned potential and then loosely by DFT, which in a few left the potential's cell as it was.", "In our tests the cohesive energies of 22 transition metals missed by 0.4 eV per atom on average, and a compound carries its elements' errors in proportion.", "A label such as N1 counts that element's sites, in the structure's order.", "The formation energy is relative to fcc Ca, bcc Nb and N₂ molecules.", "Our list of phases has no other structure of this formula, so none was compared."], "caution": "Some of these results are doubtful; see the notes after them.", "values": {"formation_energy_eV_per_atom": -1.25, "energy_above_hull_meV_per_atom": 0, "cohesive_energy_eV_per_atom": 6.12, "band_gap_eV": 0.53, "gap_is_direct": false, "least_direct_gap_eV": 0.97, "density_g_per_cm3": 5.6, "volume_Å3_per_atom": 11.94, "magnetic_order": "none", "dimensions_of_bonding": 3, "is_polar": false, "nearest_neighbours_Å": {"Nb–N": 1.96, "Ca–N": 2.35}, "neighbours": {"Ca": "8 N (2 at 2.35, 4 at 2.53 and 2 at 2.86 Å) [1 more N at 3.38 Å]", "Nb": "6 N at 1.96 to 2.26 Å, 5 Nb (2 at 3.09, 1 at 3.20 and 2 at 3.27 Å) and 1 Ca at 3.20 Å [NbN₆ octahedron, uneven bonds, angles 81 to 99°]", "N1": "4 Nb at 2.22 Å and 2 Ca at 2.86 Å", "N2": "2 Nb at 1.96 Å (135° apart) and 2 Ca at 2.35 Å", "N3": "3 Nb (2 at 2.03 and 1 at 2.26 Å) and 2 Ca at 2.53 Å"}, "shortest_distances_of_other_pairs_Å": {"Ca–Ca": 3.09}, "lowest_mixture_of_other_formulas": [{"formula": "Nb3N5", "space_group": "Cmcm", "share_of_atoms": 0.571, "formation_energy_eV_per_atom": -1.075, "structure_is_from": "the Materials Project"}, {"formula": "Ca2NbN3", "space_group": "Cmc2_1", "share_of_atoms": 0.429, "formation_energy_eV_per_atom": -1.413, "structure_is_from": "our own calculations"}], "energy_above_that_mixture_meV_per_atom": -30}, "structure": {"cell": {"a": 3.093, "b": 10.309, "c": 10.482}, "sites": [["Ca", "4c", 0, 0.1109, 0.25], ["Nb", "8f", 0, 0.3662, 0.0769], ["N", "4a", 0, 0, 0], ["N", "4c", 0, 0.4392, 0.25], ["N", "8f", 0, 0.257, 0.61]], "relaxed_in": "r²SCAN", "before_relaxation": {"source": "a guess, made by putting other elements into another crystal's structure, and relaxing or resizing it with learned potentials", "space_group": "Cmcm", "cell": {"a": 3.095, "b": 10.261, "c": 10.48}, "sites": [["Ca", "4c", 0, 0.1114, 0.25], ["Nb", "8f", 0, 0.3666, 0.0748], ["N", "4a", 0, 0, 0], ["N", "4c", 0, 0.4378, 0.25], ["N", "8f", 0, 0.2573, 0.6093]]}}, "notes_on_the_results": {"notes": ["With a gap as narrow as this crystal's, r²SCAN can put the wrong valley lowest, as it does in Ge.", "Through its 8 N, Ca shares faces with 2 Ca, edges with 10 Nb, and corners with 2 Ca and 4 Nb. Through its 6 N, Nb shares edges with 5 Ca and 5 Nb, and corners with 2 Ca and 3 Nb (Nb–N–Nb 135 to 180°).", "The relaxed crystal is itself among the listed phases, one built by analogy with a form of CaTa₂N₄.", "No moments survive from a start with parallel spins.", "The band gap is indirect, from Γ to the zone-boundary point k = (0, 1, 0). The least direct gap lies at Γ. Here k is in the reciprocal axes of the conventional cell.", "At its size, the gap in r²SCAN is typically 20 to 40% too narrow, by our tests, and can be under half the real one."]}, "run_times": {"relaxation_and_ground_state": ["The learned potential PET-MAD, first guess at the structure, which DFT may not use (14 atoms): 15 s on 4 vCPUs (AMD EPYC).", "r²SCAN single point, 3 runs (14 atoms): from 17 s (80 k-points, spin-polarised) to 21 s (240 k-points) on 4 vCPUs (AMD EPYC), summing to 56 s.", "r²SCAN relaxation (14 atoms, 180 k-points, 6 steps): 9 s on 16 vCPUs (AMD EPYC).", "r²SCAN single point with band energies (14 atoms, 180 k-points, bands at 150 k-points): 11 s on 16 vCPUs (AMD EPYC).", "r²SCAN single point with band energies (14 atoms, 180 k-points, bands at 26 k-points): 22 s on 4 vCPUs (AMD EPYC).", "Together these used 12 vCPU-minutes."]}}